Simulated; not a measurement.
{"title": "the first reaction of F₂ near the Si–Si back bond of (*Si)₂(*SiF)SiF, on Si(100)-(2×1), with one F on each dimer atom (doped with P)", "sort": "an etchant's first reaction at a bond", "process": "chemical etching, by neutral molecules or atoms in a vacuum, with no ions, light or solvent", "equation": "the surface + F₂(g) → F (on a further Si51) + F (on its neighbour Si41), with the surface's P37–Si41 and Si51–Si56 parted", "notation": "A star marks an atom that is bound to the rest of the solid, a dot a dangling bond, and (g) one molecule or atom in the gas.", "surface": "Si(100)-(2×1), with one F on each dimer atom. P took the place of one Si atom below the surface, two bonds from the reacting atom. The cell is neutral.", "molecules": ["F₂, fluorine"], "method": {"slab": "The slab was cut from the bulk crystal, with 7 atomic layers and an H-capped back. The lowest 2 layers and their H are held. For this record DFT relaxed all but the 32 held atoms of the slab's 80 (Si₅₅PH₁₆F₈), in a periodic cell of 10.87 by 10.87 Å at 90° (1.18 nm²) that is 25 Å high. The cell's sides and the held atoms' places were set beforehand, with our DFT code, another plane-wave PAW code.", "dft": "Plane-wave PAW DFT in VASP 6.6.1, with a cutoff of 500 eV, a 2×2 mesh of k-points shifted from Γ by 0.5 and 0.5 of a step, Gaussian smearing of 0.01 eV and a dipole correction. Each gas is one molecule in a box, at the same cutoff. The PAW datasets are VASP's F_GW_new, H_GW, P_h and Si, whose projectors are applied in real space on slabs. Structures were converged on r²SCAN+rVV10's own forces, to 0.03 eV/Å unless a doubt says otherwise, by our optimiser, in which a learned potential only chooses the next point. Each energy is then a single point from a fresh start, with its total moment held at a whole number. Where a closed shell on a slab had orbitals that polarise easily, or a narrow gap, a start with opposed moments was tried too, and a triplet if that won, if the gap was narrow or, in r²SCAN+rVV10, if one atom had filled and empty levels close together. A molecule with a small gap was tried at other total moments. Other methods began from r²SCAN+rVV10's moments, and on a slab kept an open shell's total. The lowest state is given, and that search can miss a lower one. The values in HSE06-D3(BJ), rev-vdW-DF2 and RPBE are such single points on r²SCAN+rVV10's structures, and not those methods' own minima or saddles. RPBE has no dispersion term, so can put a state that dispersion binds, as it does a large adsorbed molecule, far too high. Short launches in RPBE start each run, seed its spins, and print the charges of r²SCAN+rVV10's orbitals, which they then hold still. Their energies and forces, of which VASP can warn, aren't used. HSE06's exact exchange is on VASP's coarser grid (PRECFOCK = Fast), which by an estimate puts about 1% of such cases off by 0.02 to 0.05 eV, or over 10% of a small value.", "search": "Paths were searched with the potential PET-MAD (PET-MAD-S 1.6, learned from r²SCAN without spin), with D3(BJ) added. From 5 choices of reacting atoms it relaxed 80 poses with the bonds half made, tried to climb from 16 of them to saddles, and drove the bonds from 10 other starts, and found 10 paths, repeats included. The choices were of these sorts: end on; side on. One of the lowest paths was then tried in DFT. A lower path, or another reaction altogether, may exist. Any barrier between the gas and the path's start wasn't searched for in DFT. Beside those counts, a second search from 40 new starts, with another learned potential, offered DFT no further path. Paths that begin after some other reaction were refused.", "zero_point_terms": "They are harmonic, from the vibrations of 7 atoms at and around the reacting bonds, with all the others held. DFT's are from central differences of 0.03 Å, which soften the turning of an X–H, so that a free H₂'s or HF's reads up to about 200i cm⁻¹. "}, "known_errors": ["Where 17 saddles from the same search were set against experiments, mostly for small molecules on silicon and metals, r²SCAN+rVV10's energy from the gas was off by 0.38 eV on average (70% of their mean size), and too low in 16. Against seven measured activation energies of eliminations from silanes, halodisilanes and germanes in the gas, r²SCAN+rVV10 with zero-point terms was off by 0.18 eV on average (8%), and missed our mark on the changes between like reactions (0.28 eV off, or about 100% of their mean size). On those molecules ωB97M-V (7%) and CCSD(T) (5%) met our marks. The highest step of one atom's removal didn't predict the measured activation energies of eight whole etches of Si and SiO₂, and missed our mark. Three of those, all by halogens or their atoms, had a stage for which no path to a stable product was found, and the other five were off by 0.8 eV on average (about 80%). These checks, and any counts of repeated searches, are from calculations in our DFT code, another code. The quickest 26 of 28 steps that were searched afresh in both codes had the same sort of outcome, though in one a search found only a part of the path. Their r²SCAN+rVV10 barriers and other energies differed by a mean 0.018 eV (under 2%), and by at most 0.05 eV but for two reaction energies (0.13 and 0.28 eV), whose searches probably found different products. The other 2 weren't compared.", "In a random 44 steps with a whole barrier, a harder search from another seed moved that by a mean 0.04 eV (3%), and lowered no highest saddle by over 0.05 eV, but in two it found only a barrier 0.3 or 0.5 eV (5 or 48%) higher. Of eight with a partial or stray path, it lowered one by 1.05 eV (75% of those barriers' mean). Of 11 with no barrier, it gave a saddle in one. ", "Energies are electronic ones, extrapolated to no smearing, with no zero-point, thermal or entropy terms and no spin–orbit coupling. They hold for this slab and coverage, and the slab's size wasn't varied for this case.", "Only this bond was searched, so the etchant may react more easily at another. ", "One dopant atom in so small a slab is very heavy doping (about 2% of its Si atoms), with no depletion layer. Where its carrier leaves the band for the reacting site, the k-mesh is coarse: in our DFT code a finer one lowered two such barriers on B-doped Si by 0.09 eV (6%). "], "doubts": ["Some of these results are doubtful; see the notes after them."], "reacting_bonds": {"mechanism_searched": "A search for the cleavage of just this bond found no path from the whole etchant and surface. So this one asked only for one F–F bond's parting beside it, and the equation tells what followed.", "how_the_search_began": "end on", "bonds_to_break": ["F81–F82"], "pairs_that_the_search_drew_together": ["Si41–F81"]}, "outcome": "No barrier was found along this path. DFT followed it downhill to the reacted state. It starts 0.08 eV below the reactants apart, with the gas's nearest atom 3.0 Å from one of the surface's.", "values": [{"quantity": "barrier from the path's start to its end", "definition": "No saddle was found, in r²SCAN+rVV10. The other methods didn't test that.", "eV": {"r²SCAN+rVV10": 0.0}}, {"quantity": "reaction energy", "definition": "The energy of the path's end less that of the reactants apart. It's negative where the step releases energy. The product is the minimum in which this path ends, and may not be the lowest.", "eV": {"r²SCAN+rVV10": -7.35, "HSE06-D3(BJ)": -7.03, "rev-vdW-DF2": -6.89, "RPBE": -6.24}, "agreement": "The slab's 3 methods with dispersion agree on the sign, and span 0.46 eV, or 6% of r²SCAN+rVV10's value. RPBE, without dispersion, has the same sign as r²SCAN+rVV10.", "zero_point_term_to_add_eV": {"r²SCAN+rVV10": 0.06}}], "notes": ["DFT's first path had no barrier, and ended on the surface, before anything left, at -6.58 eV from the reactants apart in r²SCAN+rVV10. It then tried the proposed paths whose products the potential put lower. This record gives the second path. The first's end, which may have reacted further, lies at -6.58 eV.", "HSE06-D3(BJ)'s values, and any that build on them, are less sure for the surface before the step, where r²SCAN+rVV10's gap is under 0.3 eV, since exact exchange on so few k-points can open a false gap."], "states": {"about": "All of these are r²SCAN+rVV10's, unless a key names another method. An atom's number is its place in the cell, and a bonded neighbour is any atom within about 1.3 times the sum of the covalent radii, which at a saddle can be a mere contact. Energies count from the surface before the step, with any arriving gas far away. An atom's moment is that within its Voronoi cell. A slab's gap and edges are those of the whole thin slab at its k-points, surface states and underside included, so they aren't the material's own. Those points omit Γ, so they can overstate even the slab's gap, and serve only to compare states. Where a molecule has no bound empty level, its LUMO is a state of its box. The dipole is the whole cell's, and is positive where its positive end is on top. Bader's charges are left out where their basins were doubtful, and on a slab with covalent bonds between like atoms, where their signs can mislead. Hirshfeld's are on another scale, and are usually several times smaller. ", "in_order": [{"state": "the surface before the step", "is": "a minimum", "bonded_neighbours_Å": {"Si41": "P37 2.31, Si50 2.36, Si49 2.36, Si34 2.36"}, "hirshfeld_charges_e": {"Si41": 0.03}, "moments_muB": {"cell": 1.0}, "gap_eV": {"r²SCAN+rVV10": 0.0, "HSE06-D3(BJ)": 0.0}, "dipole_e_Å": -1.02}, {"state": "the arriving gas", "is": "a molecule of F₂", "lengths_Å": {"F81–F82": 1.4}, "bonded_neighbours_Å": {"F81": "F82 1.40", "F82": "F81 1.40"}, "hirshfeld_charges_e": {"F81": 0.0, "F82": 0.0}, "homo_lumo_gap_eV": {"r²SCAN+rVV10": 4.66, "HSE06-D3(BJ)": 7.13}}, {"state": "the path's start", "is": "no minimum, but the point from which DFT's free relaxation began, as the potential's search placed it", "energy_eV": -0.08, "lengths_Å": {"F81–F82": 1.42, "Si41–F81": 4.95}}, {"state": "the path's end", "is": "a minimum", "energy_eV": -7.35, "lengths_Å": {"F81–F82": 2.59, "Si41–F81": 1.65}, "bonded_neighbours_Å": {"Si41": "F81 1.65, Si49 2.35, Si50 2.38, Si34 2.40", "F81": "Si41 1.65", "F82": "Si51 1.60"}, "hirshfeld_charges_e": {"Si41": 0.13, "F81": -0.18, "F82": -0.16}, "moments_muB": {"cell": 1.0, "Si56": 0.56}, "gap_eV": {"r²SCAN+rVV10": 1.05, "HSE06-D3(BJ)": 1.47}, "dipole_e_Å": -1.13, "other_bonds_since_the_reactants": "Si51–F82 formed, and P37–Si41 and Si51–Si56 parted"}]}, "structures": {"about": "Positions in Å of the reacting groups and the atoms that hold them, with the vacuum along +z. The minima and saddles are r²SCAN+rVV10's. The slab is periodic in its plane, so two bonded atoms may be printed a cell apart.", "the path's start": "Si34 2.72 8.15 12.42; P37 5.44 5.44 12.16; Si41 4.16 6.71 13.62; Si49 3.24 4.92 14.84; Si50 5.95 7.64 14.85; Si51 2.20 11.38 14.91; F81 2.76 7.68 18.27; F82 2.91 8.68 19.27", "the path's end": "Si34 2.70 8.14 12.49; P37 5.34 5.53 12.27; Si41 3.72 7.03 14.35; Si49 3.20 4.82 14.99; Si50 5.92 7.67 14.99; Si51 2.81 10.86 15.02; F81 2.74 7.67 15.52; F82 3.99 9.94 15.58"}, "notes_on_the_results": {"doubts": ["By the path's end, P37–Si41 and Si51–Si56 parted too. The search didn't ask for that, and the energies include it.", "In the surface before the step the slab has no gap over its k-points, as where a carrier spreads through it, so its total moment is only the one that was imposed. "]}, "run_times": ["r²SCAN+rVV10 relaxation in VASP, with the learned potential PET-MAD choosing the steps (80 atoms): 922 s on 16 vCPUs (AMD EPYC).", "r²SCAN+rVV10 single point in VASP, after a rough start in RPBE, 12 runs (80 to 82 atoms): 336 to 2,999 s each on 32 vCPUs (AMD EPYC, Intel Xeon).", "search for the step's paths with the learned potential PET-MAD and D3(BJ), 2 runs (82 atoms): 582 to 4,542 s each on 16 vCPUs (AMD EPYC).", "starts for a second search with the learned potential PET-MAD and D3(BJ), 2 runs (82 atoms): 246 to 291 s each on 8 vCPUs (AMD EPYC).", "searches for saddles and their ends with a learned potential, and not DFT, 2 runs (82 atoms): 61 to 262 s each on one shared H100.", "search for the lowest product with the learned potential PET-MAD and D3(BJ) (82 atoms): 193 s on 16 vCPUs (AMD EPYC).", "r²SCAN+rVV10 relaxation in VASP, with the learned potential PET-MAD choosing the steps, 7 runs (80 to 82 atoms): 387 to 10,754 s each on 32 vCPUs (AMD EPYC, Intel Xeon).", "r²SCAN+rVV10 relaxation of a molecule in VASP, with the learned potential PET-MAD choosing the steps (2 atoms): 123 s on 8 vCPUs (AMD EPYC).", "r²SCAN+rVV10 single point of a molecule in VASP, after a rough start in RPBE (2 atoms): 95 s on 8 vCPUs (AMD EPYC).", "rev-vdW-DF2 single point of a molecule in VASP, after a rough start in RPBE (2 atoms): 82 s on 8 vCPUs (AMD EPYC).", "RPBE single point of a molecule in VASP, after a rough start in RPBE (2 atoms): 48 s on 8 vCPUs (AMD EPYC).", "HSE06-D3(BJ) single point of a molecule in VASP, after a rough start in RPBE (2 atoms): 30 s on 8 vCPUs (AMD EPYC).", "rev-vdW-DF2 single point in VASP, after a rough start in RPBE (80 atoms): 494 s on 16 vCPUs (AMD EPYC).", "RPBE single point in VASP, after a rough start in RPBE (80 atoms): 438 s on 16 vCPUs (Intel Xeon).", "HSE06-D3(BJ) single point in VASP, after a rough start in RPBE, 5 runs (80 to 82 atoms): 1,442 to 2,945 s each on 32 vCPUs (AMD EPYC, Intel Xeon).", "rev-vdW-DF2 single point in VASP, after a rough start in RPBE, 4 runs (80 to 82 atoms): 285 to 471 s each on 32 vCPUs (AMD EPYC, Intel Xeon).", "RPBE single point in VASP, after a rough start in RPBE, 4 runs (80 to 82 atoms): 221 to 517 s each on 32 vCPUs (AMD EPYC, Intel Xeon).", "r²SCAN+rVV10 force constants by finite differences in VASP, 6 runs (80 to 82 atoms): 4,706 to 10,725 s each on 32 vCPUs (AMD EPYC).", "r²SCAN+rVV10 force constants by finite differences in VASP (2 atoms): 323 s on 8 vCPUs (AMD EPYC).", "r²SCAN+rVV10 search for saddles and their ends in VASP, with the learned potential PET-MAD choosing the steps, 2 runs (82 atoms): 11,642 to 11,878 s each on 32 vCPUs (Intel Xeon).", "search for open lines to the bond with the learned potential PET-MAD and D3(BJ) (82 atoms): 405 s on 16 vCPUs (AMD EPYC).", "search for an intact product with the learned potential PET-MAD and D3(BJ) (82 atoms): 208 s on 16 vCPUs (AMD EPYC)."]}